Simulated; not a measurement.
{"formula": "Ca3Ga2P4", "space_group": "C2/c", "property": "point defect", "of": {"defect": "interstitial H"}, "method": {"name": "DD-RSH-CAM supercell at one k-point, with the atoms held where r²SCAN left them after a search in PBEsol, and corrected for its size", "program": "VASP 6.6.1, with our DFT code for the band gap and the permittivities, and pydefect 0.10.1 for the correction", "known_error": "Hydrogen's levels were 0.13 eV from measured ones on average in eight semiconductors."}, "notes": ["Charges from +1 to −1 were calculated, in a supercell of 54 atoms whose images lie 9.9 Å apart. There, at one mean-value k-point, away from Γ, VASP relaxed twelve defect structures with PBEsol, and then, with r²SCAN, the best at each charge that the defect held. A relaxation stops, often at its first step in the second functional, once it is predicted to gain under 4 meV more in the first or 8 meV in the second, and that gain is counted. One that runs out of steps may have up to 50 meV left. The size correction (after Kumagai and Oba) uses a static permittivity of 15 to 24 by axis.", "VASP then ran DD-RSH-CAM on four of the defect's structures and on the perfect cell, with the atoms held. Those are the states that were stable in r²SCAN or might become so, and the hybrid hasn't tested any other charge. The valence-band top is the perfect cell's highest level, moved by r²SCAN's step from its k-point to the true top, and the gap of 1.8 eV is DD-RSH-CAM's by our DFT code. DD-RSH-CAM's share of exact exchange falls from 100% at short range to 12% at long range, which is the inverse of the crystal's electronic permittivity, and is half way between at 0.4 Å.", "Only its likeliest places were calculated, so a lower one may have been missed. Only the nearest neighbours are listed, so longer bonds may be left out.", "The remaining notes are on the crystal's structure and ground state.", "The gap in r²SCAN is typically 20 to 30% too narrow, by our tests."], "structure": {"cell": {"a": 12.619, "b": 9.851, "c": 6.454, "beta": 91.02}, "sites": [["Ca", "4e", 0, 0.1004, 0.25], ["Ca", "8f", 0.1215, 0.3728, 0.9759], ["Ga", "8f", 0.2026, 0.1213, 0.5918], ["P", "8f", 0.1141, 0.3279, 0.4785], ["P", "8f", 0.1539, 0.088, 0.9382]], "relaxed_in": "r²SCAN", "starting_structure": "a calculated one from the Materials Project"}, "values": {"host_band_gap_eV": 1.83, "stable_charges": [1, -1], "transition_levels": [{"charges": "+1/-1", "above_valence_band_eV": 0.64, "below_conduction_band_eV": 1.19}]}, "ground_state": {"method": "r²SCAN", "program": "our DFT code", "energy_above_hull_meV_per_atom": 0, "magnetic_order": "none"}, "notes_on_the_results": {"notes": ["As the Fermi level rises through the gap, the defect's charge goes from +1 to −1. (+1/−1) lies 0.64 eV above the valence-band top and 1.19 eV below the conduction-band bottom. It takes more than one electron at once (negative U), and there the charge 0 lies 0.63 eV higher by a hydrogen-like estimate.", "Counting from the valence-band top, the study from r²SCAN's energies, in HSE06's gap of 1.7 eV, has (+1/−1) at 0.48 eV. That puts (+1/−1) 1.21 eV below HSE06's conduction-band bottom.", "At a charge of +1, it has 1 P at 1.45 Å. At a charge of −1, it has 4 Ca at 2.21 to 2.35 Å.", "In r²SCAN the lowest state at a charge of −1 came from the proton's own structure, and lies 0.79 eV below the best from the other starting structures."]}, "run_times": {"this_property": ["Our DFT code, r²SCAN DFPT permittivity and Born charges with their ground state (18 atoms, 72 k-points, further k-points of its own for the field's response): 2.0 min on 16 vCPUs (AMD EPYC).", "Our DFT code, RPA@r²SCAN dielectric matrix at one q-point with its ground state (18 atoms, 2 k-points, 1,673 empty bands, 150 eV screening cutoff): 2.0 min on 16 vCPUs (Intel Xeon).", "Our DFT code, DD-RSH-CAM single point (18 atoms, 50 k-points): 2.3 min on 32 vCPUs (AMD EPYC).", "Our DFT code, DD-RSH-CAM's screened stand-in single point with band energies (18 atoms, 50 k-points, bands at 3 k-points): 3.2 min on 32 vCPUs (AMD EPYC).", "Our DFT code, r²SCAN single point (18 atoms, 24 k-points): 9 s on 4 vCPUs (AMD EPYC).", "Our DFT code, HSE06 single point with band energies (18 atoms, 50 k-points, bands at 3 k-points): 3.1 min on 32 vCPUs (AMD EPYC).", "Our DFT code, r²SCAN single point with band energies (18 atoms, 50 k-points, bands at 4 k-points): 15 s on 4 vCPUs (AMD EPYC).", "Our DFT code, r²SCAN DFPT Γ-point phonons, permittivity and Born charges with their ground state (18 atoms, 72 k-points, further k-points of its own for the field's response): 3.2 min on 16 vCPUs (AMD EPYC).", "pydefect, finite-size charge corrections, 16 runs: 2 to 3 s each on 4 vCPUs, summing to 36 s.", "Its runs, timed or not, include those on the perfect crystal, and the semilocal search for the defect's structures."]}}